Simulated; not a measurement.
{"formula": "CaYAsSe", "space_group": "R3m", "property": "dielectric response", "method": {"name": "r²SCAN perturbation theory for the field, and r²SCAN+rVV10 finite displacements for the vibrations, at 0 K", "program": "dft", "known_error": "In our tests against measurements, in r²SCAN, electronic permittivities of main-group and closed-shell compounds were typically 4% too high (65 crystals), and static ones under 20 were 4% off (85, mostly measured at room temperature)."}, "notes": ["In our tests on crystals that have gaps under 1.5 eV and no Pb or Bi, the electronic permittivity was up to 40% off.", "The indices and the reflectance, at normal incidence, hold well below the gap and above the vibrations, and the polarisability is by Clausius and Mossotti's relation. A single permittivity is a mean over directions, and the single index and the reflectance follow from the mean electronic permittivity. The principal indices are listed lowest first, and the birefringence is their spread.", "Tensors have x along a and y in the plane of a and b, and a Born tensor is that of the atom at its site's listed position, with a row for each direction of the field.", "The listed frequencies are harmonic, at Γ and transverse, with each degenerate set given once. Stability away from Γ wasn't calculated.", "The static permittivity is for a cell that keeps its shape, so it leaves out any part from a piezoelectric strain."], "caution": "The crystal's structure or ground state is in some doubt; see the notes after the results.", "values": {"static_permittivity": 17.3, "electronic_permittivity": 8.28, "ionic_permittivity": 9.02, "refractive_index": 2.88, "principal_refractive_indices": [2.737, 2.946, 2.946], "birefringence": 0.209, "reflectance_below_the_gap": 0.235, "electronic_polarisability_Å3_per_formula_unit": 17.2, "static_permittivity_tensor": [[18.7, 0, 0], [0, 18.7, 0], [0, 0, 14.6]], "electronic_permittivity_tensor": [[8.68, 0, 0], [0, 8.68, 0], [0, 0, 7.49]], "born_charges_e": [{"site": "Ca", "mean": 2.47, "tensor": [[2.25, 0, 0], [0, 2.25, 0], [0, 0, 2.92]]}, {"site": "Y", "mean": 3.64, "tensor": [[4.13, 0, 0], [0, 4.13, 0], [0, 0, 2.65]]}, {"site": "As", "mean": -3.35, "tensor": [[-3.63, 0, 0], [0, -3.63, 0], [0, 0, -2.77]]}, {"site": "Se", "mean": -2.76, "tensor": [[-2.75, 0, 0], [0, -2.75, 0], [0, 0, -2.79]]}], "infrared_active_frequencies_cm-1": [125, 148, 165, 187, 195, 237], "permittivity_that_each_adds": [2.07, 0.12, 1.2, 4.46, 1.05, 0.12], "other_optical_frequencies_cm-1": [], "highest_polar_longitudinal_frequency_cm-1": 265}, "structure": {"cell": {"a": 4.145, "c": 20.466}, "sites": [["Ca", "3a", 0, 0, 0], ["Y", "3a", 0, 0, 0.4921], ["As", "3a", 0, 0, 0.7506], ["Se", "3a", 0, 0, 0.2446]], "relaxed_in": "r²SCAN+rVV10", "starting_structure": "a calculated one from the Alexandria database"}, "ground_state": {"method": "r²SCAN+rVV10", "program": "dft", "energy_above_hull_meV_per_atom": 79, "magnetic_order": "none"}, "notes_on_the_results": {"notes": ["Of the 9.02 that the ions add to the mean permittivity, 4.46 comes from the vibration at 187 cm⁻¹ (kinetic energy 45% Ca and 44% As), 2.07 from that at 125 cm⁻¹ (56% Se and 34% Y) and 1.20 from that at 165 cm⁻¹ (71% Se and 16% Y). The polar vibrations' mean frequency, weighted by what each adds and taken over inverse squares, is 163 cm⁻¹.", "The lowest optical vibration's kinetic energy is 56% Se and 34% Y, and the highest one's 67% Ca and 33% Y.", "The remaining notes are on the crystal's structure and ground state.", "At its size, the gap in r²SCAN+rVV10 is typically 20 to 40% too narrow, by our tests, and can be under half the real one."]}, "run_times": {"this_property": ["r²SCAN+rVV10 finite-difference Γ-point phonons with their ground state (4 atoms, 196 k-points): 19 s on 16 vCPUs (Intel Xeon).", "r²SCAN DFPT permittivity and Born charges with their ground state (4 atoms, 196 k-points, further k-points of its own for the field's response): 60 s on 4 vCPUs (Intel Xeon).", "Together these used 9.1 vCPU-minutes."]}}